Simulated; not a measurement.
{"formula": "Nb4GeB2As", "space_group": "P-6m2", "property": "Bader charges", "method": {"name": "r²SCAN, with Bader's analysis of the density", "program": "our DFT code", "known_error": "In our tests on over 100 crystals, our DFT code's and VASP's mean charges of an element differed by 0.01 e in the median, and by about 0.3 e at most, in perchlorates, where our DFT code's match a calculation with all the electrons."}, "notes": ["Sites are numbered by element in the order of the structure's list, and are given only where an element's atoms differ by 0.05 e or more.", "A Bader charge is not an oxidation state: in a salt it's usually smaller, and in an alloy it also counts how the atoms share the space.", "Our own script averages the atoms' charges, and gives any maximum of the density on a bond between two like atoms of a non-metal or metalloid to those atoms.", "Electrons between the atoms, as in an electride, count as an atom's unless the density has a maximum there."], "structure": {"cell": {"a": 3.343, "c": 12.327}, "sites": [["Nb", "2g", 0, 0, 0.3534], ["Nb", "2h", "1/3", "2/3", 0.1552], ["Ge", "1a", 0, 0, 0], ["B", "2i", "2/3", "1/3", 0.2528], ["As", "1d", "1/3", "2/3", 0.5]], "relaxed_in": "r²SCAN", "starting_structure": "a calculated one from the Open Quantum Materials Database"}, "values": {"mean_charges_e": {"Nb": 1.27, "Ge": -0.85, "B": -1.59, "As": -1.07}, "charges_of_unlike_sites_e": {"Nb1": 1.33, "Nb2": 1.22}, "mean_basin_volumes_Å3": {"Nb": 13.5, "Ge": 20.2, "B": 12.6, "As": 19.9}}, "ground_state": {"method": "r²SCAN", "program": "our DFT code", "energy_above_hull_meV_per_atom": 63, "magnetic_order": "none"}, "run_times": {"this_property": ["Our DFT code, r²SCAN single point with Bader charges (8 atoms, 900 k-points): 27 s on 4 vCPUs (AMD EPYC)."]}}